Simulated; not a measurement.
{"formula": "C4H8N10O4", "space_group": "P2_1/c", "property": "band gap under pressure", "method": {"name": "r²SCAN+rVV10, from cells of slightly less and more volume with the shape and atoms relaxed, at 0 K", "program": "dft", "known_error": "In our tests of r²SCAN on nine mostly stiff crystals without moments, the gap's dE/d ln V was on average 1.0 eV from the measured one and its dE/dP 7 meV per GPa, though a soft crystal's error per GPa can be many times that."}, "notes": ["Its molecules, chains or layers are only weakly bound to one another, so the modulus, and any slope per GPa, is rough.", "The remaining notes are on the crystal's structure and ground state.", "In a crystal of molecules, the gap in r²SCAN+rVV10 was typically 35 to 45% narrower than by G₀W₀ in our tests."], "caution": "Some of these results are doubtful; see the notes after them.", "values": {"gap_slope_with_pressure_meV_per_GPa": -28.8, "gap_slope_with_log_volume_eV": 0.5, "least_direct_gap_slope_with_log_volume_eV": 0.5, "hydrostatic_bulk_modulus_GPa": 17.2}, "structure": {"cell": {"a": 3.453, "b": 11.501, "c": 12.351, "beta": 99.81}, "sites": [["C", "4e", 0.0523, 0.0608, 0.4795], ["C", "4e", 0.4046, 0.7282, 0.7653], ["H", "4e", 0.2965, 0.7228, 0.4125], ["H", "4e", 0.2523, 0.5591, 0.8289], ["H", "4e", 0.3659, 0.1756, 0.3623], ["H", "4e", 0.4629, 0.6115, 0.3354], ["O", "4e", 0.0021, 0.1476, 0.5341], ["O", "4e", 0.1876, 0.0604, 0.3895], ["N", "4e", 0.3329, 0.6136, 0.7673], ["N", "4e", 0.3545, 0.6932, 0.3396], ["N", "4e", 0.4083, 0.5647, 0.6736], ["N", "4e", 0.4793, 0.2542, 0.3318], ["N", "4e", 0.4801, 0.1438, 0.8861]], "relaxed_in": "r²SCAN+rVV10", "starting_structure": "a measured one from the Crystallography Open Database"}, "ground_state": {"method": "r²SCAN+rVV10", "program": "dft", "energy_above_hull_meV_per_atom": 210, "band_gap_eV": 3.79, "magnetic_order": "none"}, "notes_on_the_results": {"notes": ["With 2% less and more volume (steps of 0.02 in ln V), and the shape and atoms relaxed, the pressure changes by +0.37 and −0.32 GPa, which is a bulk modulus of 17.2 GPa. Each 1% of volume changes a by 0.52%, b by 0.15% and c by 0.23%, and the angles too.", "The r²SCAN+rVV10 gap changes by −11 meV when squeezed and by +9 meV when stretched, so dE/d ln V is 0.50 eV and dE/dP is −28.8 meV per GPa.", "The gap stays direct, so the least direct gap has nearly the same slope.", "A slope of under 1 eV in the volume is within the method's error, so even its sign is unsure.", "The remaining notes are on the crystal's structure and ground state.", "Its volume ends 8% smaller than in the measured structure from which it began. The calculation leaves out thermal and zero-point expansion."]}, "run_times": {"this_property": ["r²SCAN+rVV10 relaxation in a fixed cell, 9 runs (52 atoms, 90 k-points): from 19 s (1 step) to 1.8 min (8 steps) on 16 vCPUs (Intel Xeon), summing to 8.5 min.", "r²SCAN+rVV10 single point with band energies, 3 runs (52 atoms, 24 k-points): from 12 s to 22 s (both of those: bands at 28 k-points) on 16 vCPUs (Intel Xeon), summing to 51 s.", "Together these used 2.5 vCPU-hours."]}}